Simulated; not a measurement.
{"material": "P6₃/mmc Pm(0001) on Fm-3m Pb(111)", "family": "joints between two conductors", "design": {"substrate": "Pb", "film": "Pm", "fit": 1}, "method": "One abrupt interface between two stoichiometric slabs in vacuum, at 0 K, with the film strained to the substrate. Indices are on the axes of each space group's standard setting. Each crystal was relaxed beforehand in r²SCAN+rVV10 in VASP. The learned potential PET-MAD ranked its faces and endings, and with D3 chose the arrangement, and but for magnetic metals and some other magnets set the film's thinning and inner displacements and each slab's far face, which DFT holds as they are. r²SCAN+rVV10 in our DFT code (PAW, 480 eV, dipole correction) relaxed up to 6 Å on each side of the interface, and the same atoms of each slab alone, for up to three pairs of endings. The values are those of the pair with the highest work of separation less the cost of its two cuts, which is the potential's less what the bare slabs gain in DFT.", "check_against_measurements": {"summary": "The works were compared with published values for 30 pairs. The 6 pairs of solid elements, whose values rest on estimated surface energies, were 0.27 J/m² off (root mean square), but the 24 of a metal on a carbide, nitride or boride, mostly measured as liquid drops and then raised by 28% (the median by which the solid metals' calculated surface energies exceed their liquids' measured surface tensions), were 1.3 J/m² too high on average, and their differences hardly beat predicting none (1.15 against 1.26 J/m²). The work functions of 41 faces, nearly all of elements, were 0.31 eV off, and 0.11 eV too low on average. Works between other compounds, and the distance, are unchecked. About a fifth of the library was added after this comparison: most of its magnets, ordered alloys and semimetals, every crystal of over 24 atoms, and those with Pr, Nd or a noble gas.", "properties": {"work of separation": {"bar": "missed, with an error in a change of 1.18 J/m², against a bar of 0.45 and 1.44 for predicting no change", "least_change_taken_as_resolved": "1.45 J/m²"}, "contact potential": {"bar": "missed, with an error in a change of 0.41 eV, against a bar of 0.30 and 0.82 for predicting no change", "least_change_taken_as_resolved": "0.45 eV"}}}, "warnings": ["The 4f electrons of Pm are held in the core, as for a trivalent atom, by pslibrary's PAW files with an added f projector that was set by agreement with VASP.", "Nothing tests how far the two crystals would react in time, or whether this interface could be grown. Other faces, endings or oxygen contents can give very different values."], "caution": "Some of these results are doubtful; see the notes after them.", "substrate": {"formula": "Pb", "space_group": "Fm-3m", "lattice_lengths_A": [4.963, 4.963, 4.963], "face": "(111)", "cells_in_the_ending": 1, "outer_planes_before_relaxing": "Pb, Pb at 2.9 Å", "bare_work_function_eV": 3.66}, "film": {"formula": "Pm", "space_group": "P6_3/mmc", "lattice_lengths_A": [3.66, 3.66, 11.747], "face": "(0001)", "cells_in_the_ending": 1, "outer_planes_before_relaxing": "Pm, Pm at 2.9 Å", "note": "The lattice lengths are the unstrained crystal's, and the bare levels the strained film's.", "bare_work_function_eV": 3.36}, "fit": "12 cells of Pm(0001) on 13 of Pb(111), with [01-10] along [3-41], in 138.6 Å² and 113 atoms; the film is strained by −0.2% and −0.2% in the plane and +0.4% along its normal", "values": {"work_of_separation_J_per_m2": 1.87, "shortest_distance_across_A": 3.17, "contact_potential_eV": -0.3}, "standard_errors": {}, "definitions": {"work_of_separation_J_per_m2": "The energy to part the interface into two relaxed slabs, with the film still strained.", "shortest_distance_across_A": "The shortest distance between an atom of the substrate and one of the film.", "contact_potential_eV": "The film's work function less the substrate's, on the bare faces that join."}, "search": ["the learned potential PET-MAD, with D3's dispersion, relaxed 32 placings, and has a work of separation of 1.73 J/m² for this one", "Pm ends, before relaxing and in one cell of its face, in Pm, Pm at 2.9 Å", "the potential has no spin, and was given La in place of Pm"], "other_endings": [], "bonding": "shortest distance across 3.17 Å (Pm–Pb, the film's atom first); contacts within 1.17 times their covalent radii and 0.7 Å of both atoms' shortest: Pm–Pb 32.5 per nm² at 3.17–3.92 Å", "structure": {"cell_A": [[-3.509, 12.156, 0.0], [-8.773, -9.117, 0.0], [0.0, 0.0, 38.4]], "symbols": "Pb Pb Pb Pb Pb Pb Pb Pb Pb Pb Pb Pb Pb Pb Pb Pb Pb Pb Pb Pb Pb Pb Pb Pb Pb Pb Pb Pb Pb Pb Pb Pb Pb Pb Pb Pb Pb Pb Pb Pb Pb Pb Pb Pb Pb Pb Pb Pb Pb Pb Pb Pb Pb Pb Pb Pb Pb Pb Pb Pb Pb Pb Pb Pb Pb Pm Pm Pm Pm Pm Pm Pm Pm Pm Pm Pm Pm Pm Pm Pm Pm Pm Pm Pm Pm Pm Pm Pm Pm Pm Pm Pm Pm Pm Pm Pm Pm Pm Pm Pm Pm Pm Pm Pm Pm Pm Pm Pm Pm Pm Pm Pm Pm", "substrate_atoms": 65, "positions_from_the_learned_potential_A": [[-7.01, -4.05, 7.62], [-7.02, -6.08, 10.37], [-5.26, -5.06, 13.3], [-6.89, -4.08, 16.17], [-8.54, 5.12, 19.33], [-8.76, -1.01, 7.62], [-8.77, -3.04, 10.37], [-7.02, -2.03, 13.3], [-8.79, -0.89, 16.33], [-9.06, -3.72, 18.78], [-10.52, 2.03, 7.62], [-10.53, 0.0, 10.37], [-8.77, 1.01, 13.3], [-10.48, 2.11, 16.22], [-9.08, 0.38, 19.37], [-5.25, -1.01, 7.62], [-5.26, -3.04, 10.37], [-3.51, -2.03, 13.3], [-5.36, -0.99, 16.12], [-5.85, -3.85, 19.26], [-7.01, 2.03, 7.62], [-7.02, 0.0, 10.37], [-5.26, 1.01, 13.3], [-7.01, 2.11, 16.19], [-6.04, -0.63, 19.24], [-8.76, 5.07, 7.62], [-8.77, 3.04, 10.37], [-7.02, 4.05, 13.3], [-8.74, 5.11, 16.18], [-6.66, 2.56, 19.33], [-3.5, 2.03, 7.62], [-3.51, 0.0, 10.37], [-1.75, 1.01, 13.3], [-3.52, 2.02, 16.13], [-2.96, -0.23, 18.67], [-5.25, 5.07, 7.62], [-5.26, 3.04, 10.37], [-3.51, 4.05, 13.3], [-5.3, 5.23, 16.06], [-3.87, 4.22, 18.76], [-7.01, 8.11, 7.62], [-7.02, 6.08, 10.37], [-5.26, 7.09, 13.3], [-6.91, 8.18, 16.3], [-6.28, 7.36, 19.38], [-8.76, -7.09, 7.62], [-8.77, -9.11, 10.37], [-10.53, 4.05, 13.3], [-8.77, -7.02, 16.19], [-11.05, 3.07, 19.2], [-1.74, 5.07, 7.62], [-1.75, 3.04, 10.37], [-8.77, -5.06, 13.3], [-1.8, 5.11, 16.0], [-1.32, 2.37, 19.17], [-3.5, 8.11, 7.62], [-3.51, 6.08, 10.37], [-10.53, -2.03, 13.3], [-3.41, 8.16, 16.77], [-2.78, 7.08, 19.85], [-1.74, -1.01, 7.62], [-5.26, 9.12, 10.37], [-3.51, 10.13, 13.3], [-1.61, -1.1, 15.99], [-4.33, 9.83, 19.57], [-10.66, -1.78, 30.78], [-3.93, 7.84, 27.92], [-4.05, 5.95, 25.02], [-4.82, 8.05, 22.48], [-6.27, 2.78, 30.78], [-8.32, 3.28, 27.92], [-8.55, 1.36, 25.24], [-9.04, 3.13, 21.97], [-2.76, 3.79, 30.78], [-4.81, 4.29, 27.92], [-5.0, 2.83, 24.74], [-5.66, 4.85, 21.56], [-8.02, -4.31, 30.78], [-10.07, -3.81, 27.92], [-1.4, 3.11, 24.67], [-2.1, 4.79, 22.05], [-7.15, -0.77, 30.78], [-9.2, -0.26, 27.92], [-9.56, -1.99, 24.87], [-10.74, 0.21, 22.25], [-3.64, 0.25, 30.78], [-5.69, 0.75, 27.92], [-5.81, -1.22, 24.75], [-6.81, 0.81, 22.27], [-8.9, -7.86, 30.78], [-2.18, 1.76, 27.92], [-2.78, -0.01, 24.67], [-3.9, 1.66, 21.28], [-4.52, -3.3, 30.78], [-6.56, -2.8, 27.92], [-7.28, -4.39, 24.8], [-7.93, -2.27, 21.58], [-4.52, 9.87, 30.78], [-3.05, -1.78, 27.92], [-3.47, -3.58, 25.25], [-3.9, -2.03, 21.5], [-9.78, 1.76, 30.78], [-11.83, 2.27, 27.92], [-3.45, 9.97, 25.08], [-0.86, 0.14, 21.94], [-8.9, 5.31, 30.78], [-7.44, -6.34, 27.92], [-10.99, 4.22, 24.67], [-7.76, -6.09, 21.23], [-5.39, 6.32, 30.78], [-7.44, 6.83, 27.92], [-7.65, 5.04, 24.75], [-5.02, -5.12, 22.31]], "relaxed_positions_A": [[-7.01, -4.05, 7.62], [-7.02, -6.08, 10.37], [-5.26, -5.06, 13.3], [-6.87, -4.03, 16.19], [-8.72, 5.26, 19.36], [-8.76, -1.01, 7.62], [-8.77, -3.04, 10.37], [-7.02, -2.03, 13.3], [-8.73, -0.88, 16.23], [-8.98, -3.54, 18.85], [-10.52, 2.03, 7.62], [-10.53, 0.0, 10.37], [-8.77, 1.01, 13.3], [-10.39, 2.08, 16.17], [-9.23, 0.8, 19.25], [-5.25, -1.01, 7.62], [-5.26, -3.04, 10.37], [-3.51, -2.03, 13.3], [-5.36, -0.97, 16.16], [-5.88, -3.74, 19.31], [-7.01, 2.03, 7.62], [-7.02, 0.0, 10.37], [-5.26, 1.01, 13.3], [-7.0, 2.13, 16.19], [-6.3, -0.52, 19.27], [-8.76, 5.07, 7.62], [-8.77, 3.04, 10.37], [-7.02, 4.05, 13.3], [-8.78, 5.1, 16.2], [-6.7, 2.73, 19.3], [-3.5, 2.03, 7.62], [-3.51, 0.0, 10.37], [-1.75, 1.01, 13.3], [-3.54, 2.17, 16.13], [-3.2, 0.01, 18.73], [-5.25, 5.07, 7.62], [-5.26, 3.04, 10.37], [-3.51, 4.05, 13.3], [-5.34, 5.18, 16.08], [-4.13, 4.63, 18.95], [-7.01, 8.11, 7.62], [-7.02, 6.08, 10.37], [-5.26, 7.09, 13.3], [-6.97, 8.17, 16.19], [-6.33, 7.34, 19.31], [-8.76, -7.09, 7.62], [-8.77, -9.11, 10.37], [-10.53, 4.05, 13.3], [-8.82, -7.05, 16.17], [-11.35, 3.46, 19.02], [-1.74, 5.07, 7.62], [-1.75, 3.04, 10.37], [-8.77, -5.06, 13.3], [-1.72, 5.07, 16.04], [-1.53, 2.67, 19.2], [-3.5, 8.11, 7.62], [-3.51, 6.08, 10.37], [-10.53, -2.03, 13.3], [-3.42, 8.11, 16.27], [-2.66, 7.53, 19.37], [-1.74, -1.01, 7.62], [-5.26, 9.12, 10.37], [-3.51, 10.13, 13.3], [-1.66, -1.16, 16.15], [-4.52, 10.0, 19.43], [-11.77, -1.52, 30.61], [-5.05, 8.1, 27.74], [-4.45, 6.03, 24.76], [-4.93, 8.14, 22.14], [-7.39, 3.04, 30.61], [-9.43, 3.54, 27.74], [-8.91, 1.51, 24.9], [-9.45, 3.34, 21.82], [-3.88, 4.05, 30.61], [-5.93, 4.56, 27.74], [-5.36, 2.6, 24.75], [-6.07, 4.74, 21.72], [-9.14, -4.05, 30.61], [-11.19, -3.55, 27.74], [-1.81, 3.36, 24.62], [-2.35, 5.35, 21.75], [-8.26, -0.51, 30.61], [-10.31, -0.0, 27.74], [-9.82, -2.04, 24.74], [-10.58, 0.1, 22.09], [-4.75, 0.51, 30.61], [-6.8, 1.01, 27.74], [-6.21, -1.1, 24.76], [-6.99, 0.96, 22.13], [-10.02, -7.6, 30.61], [-3.29, 2.02, 27.74], [-2.91, 0.03, 24.65], [-3.88, 1.98, 21.34], [-5.63, -3.04, 30.61], [-7.68, -2.54, 27.74], [-7.23, -4.51, 24.77], [-7.8, -2.35, 21.74], [-5.63, 10.13, 30.61], [-4.17, -1.52, 27.74], [-3.59, -3.49, 24.86], [-4.07, -1.77, 21.46], [-10.9, 2.03, 30.61], [-12.94, 2.53, 27.74], [-3.68, 9.78, 24.89], [-0.87, -0.06, 21.85], [-10.02, 5.57, 30.61], [-8.56, -6.08, 27.74], [-11.46, 4.13, 24.7], [-8.03, -5.95, 21.34], [-6.51, 6.58, 30.61], [-8.56, 7.09, 27.74], [-7.99, 5.01, 24.82], [-4.96, -5.04, 22.18]], "largest_force_eV_per_A": 0.058}, "notes_on_the_results": {"warnings": ["The joined cell has rearranged, moving an atom of Pb in Pb by 2.1 Å, and another search could end elsewhere."]}, "run_times": ["structure search with the learned potential PET-MAD and D3 (113 atoms): 214 s on 16 vCPUs (AMD EPYC).", "r²SCAN+rVV10 relaxation of a slab in our DFT code, 3 runs (65 to 113 atoms): 162 to 1,811 s each on 16 vCPUs (Intel Xeon).", "r²SCAN+rVV10 single point of a slab in our DFT code (113 atoms): 156 s on 60 vCPUs (AMD EPYC).", "r²SCAN+rVV10 single point of a slab in our DFT code, 2 runs (48 to 65 atoms): 142 to 243 s each on 16 vCPUs (Intel Xeon).", "r²SCAN+rVV10 relaxation of a slab in our DFT code (48 atoms): 743 s on 16 vCPUs (Intel Xeon)."]}